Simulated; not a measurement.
{"formula": "Sc4CoSe", "space_group": "Pnma", "property": "Bader charges", "method": {"name": "r²SCAN, with Bader's analysis of the density", "program": "our DFT code", "known_error": "In our tests on over 100 crystals, our DFT code's and VASP's mean charges of an element differed by 0.01 e in the median, and by about 0.3 e at most, in perchlorates, where our DFT code's match a calculation with all the electrons."}, "notes": ["Sites are numbered by element in the order of the structure's list, and are given only where an element's atoms differ by 0.05 e or more.", "A Bader charge is not an oxidation state: in a salt it's usually smaller, and in an alloy it also counts how the atoms share the space.", "Our own script averages the atoms' charges, and gives any maximum of the density on a bond between two like atoms of a non-metal or metalloid to those atoms.", "Electrons between the atoms, as in an electride, count as an atom's unless the density has a maximum there."], "caution": "The crystal's structure or ground state is in some doubt; see the notes after the results.", "structure": {"cell": {"a": 7.28, "b": 3.672, "c": 17.396}, "sites": [["Sc", "4c", 0.0006, 0.25, 0.0687], ["Sc", "4c", 0.0422, 0.25, 0.7836], ["Sc", "4c", 0.1388, 0.25, 0.5492], ["Sc", "4c", 0.1425, 0.25, 0.3517], ["Co", "4c", 0.255, 0.25, 0.9474], ["Se", "4c", 0.2577, 0.25, 0.1918]], "relaxed_in": "r²SCAN", "starting_structure": "a calculated one from the Alexandria database"}, "values": {"mean_charges_e": {"Sc": 1.18, "Co": -2.98, "Se": -1.73}, "charges_of_unlike_sites_e": {"Sc1": 1.16, "Sc2": 1.19, "Sc3": 1.36, "Sc4": 1.01}, "mean_basin_volumes_Å3": {"Sc": 13.9, "Co": 30.9, "Se": 29.8}}, "ground_state": {"method": "r²SCAN", "program": "our DFT code", "energy_above_hull_meV_per_atom": 56, "magnetic_order": "antiferromagnetic", "kind_of_order_is_decided_in_this_method": false}, "notes_on_the_results": {"notes": ["The remaining notes are on the crystal's structure and ground state.", "The magnetic order is undecided, since the lowest states are too close to rank with confidence. DFT often gives a metal weak moments that the real one lacks, so this one's may not be real."]}, "run_times": {"this_property": ["Our DFT code, r²SCAN single point with Bader charges (24 atoms, 200 k-points, spin-polarised): 12 min on 16 vCPUs (Intel Xeon)."]}}